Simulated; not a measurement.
{"material": "amorphous Nd₁O₀.₉₁N₀.₃₉ on 4H-SiC", "family": "amorphous insulators on GaN and silicon carbide", "design": {"channel": "4H-SiC", "host": "Nd", "guest": null, "share": 0.4, "nitrogen": 0.3}, "what": "one periodic stack of amorphous Nd₁O₀.₉₁N₀.₃₉ and 4H-SiC(0001), with two interfaces", "formula": "Nd38C120H24N18O42Si120", "method": "Quenched from the melt with the learned potential PET-MAD, and partly relaxed in r²SCAN (our DFT code) with the channel's inner planes held. The barriers use this stack's line-up, HSE06 edges for the channel, and dielectric-dependent PBE0 edges for the vibrating glass. The channel is two mirrored halves, whose backs are capped with hydrogen and face each other across a gap.", "check_against_measurements": {"summary": "Barriers for holes were compared with 18 photoemission values from three groups, mostly of simple oxides on GaN. A change of insulator within one group's values was 0.63 eV off, against 1.03 eV for predicting no change, but among the metal oxides alone it was hardly better than predicting no change. Barriers for electrons failed the same check (1.6 eV off, no better than no change), and oxynitrides, the interface's own dipole and the other properties are unchecked.", "properties": {"barrier for holes": {"bar": "missed, with an error in a change of 0.63 eV, where 0.5 was allowed and predicting no change gives 1.03", "least_change_taken_as_resolved": "0.65 eV"}}, "failed": {"barrier for electrons": "an error in a change of 1.63 eV, against a bar of 0.50 and 1.60 for predicting no change"}}, "known_limit": "Against 12 measured cases on GaN and SiC, ten of this method's conduction edges were within about 0.8 eV, as often high as low. MgO's was about 3 eV too low, and that of an oxide of Al and Ti 1.5 eV too high. So a change in the barrier for electrons between insulators was no better than predicting none. Where our DFT code holds a lanthanide's 4f shell in the core, it uses pslibrary's PAW files with an added f projector. That projector was set by agreement with VASP, so a repeat in VASP isn't wholly independent.", "caveats": ["The learned potential treated Nd as La. DFT has Nd with its 4f shell in the core, so the edges leave out any 4f levels.", "By our own rule, a cell is partly crystallised if its cations' strongest Bragg peak is over half a perfect crystal's. Glassy ones have 0.15 to 0.4 of it, and some lie between.", "The hybrid's gaps of these glasses can miss those of real films by about 2 eV either way. Silica's is 9.9 eV against a measured 8.9 (Afanas'ev and Stesmans, 2000), and MgO's barriers on GaN are 2.3 eV for holes and 0.1 for electrons, against a measured 1.2 and 2.8 (Supardan and colleagues, 2019)."], "quench_ps": 13.8, "partly_crystallised": false, "strongest_bragg_peak_of_the_cations": 0.339, "barriers_ev": {"electrons": -1.069, "holes": 0.748}, "r2scan_gap_at_one_k_point_ev": 1.45, "largest_force_left_ev_angstrom": 0.205, "structure_from_learned_potential": {"lattice_angstrom": [[9.228, 5.328, 0.0], [-9.228, 5.328, 0.0], [0.0, 0.0, 48.576]], "sites_fractional": [["Si", 0.997, 0.5024, 0.5668], ["Si", 0.1761, 0.8383, 0.5677], ["Si", 0.0054, 0.0013, 0.5649], ["Si", 0.1682, 0.3278, 0.5641], ["Si", 0.3245, 0.6579, 0.5643], ["Si", 0.3357, 0.1694, 0.5636], ["Si", 0.4981, 0.4993, 0.5545], ["Si", 0.6528, 0.8244, 0.5677], ["Si", 0.5068, 0.0125, 0.5648], ["Si", 0.6671, 0.3453, 0.5642], ["Si", 0.834, 0.6709, 0.5646], ["Si", 0.8407, 0.1717, 0.5679], ["C", 0.1646, 0.667, 0.5521], ["C", 0.337, 0.0037, 0.5515], ["C", 0.168, 0.1653, 0.5503], ["C", 0.3305, 0.498, 0.55], ["C", 0.4941, 0.8335, 0.5529], ["C", 0.4995, 0.3334, 0.5492], ["C", 0.6661, 0.6684, 0.5509], ["C", 0.8296, 0.9961, 0.5542], ["C", 0.6741, 0.1768, 0.5524], ["C", 0.8339, 0.5053, 0.5513], ["C", 0.0041, 0.8341, 0.5524], ["C", 0.0035, 0.3357, 0.5524], ["Si", 0.1659, 0.6672, 0.5132], ["Si", 0.3332, 0.9997, 0.5128], ["Si", 0.166, 0.1657, 0.5121], ["Si", 0.3316, 0.4996, 0.5111], ["Si", 0.4989, 0.834, 0.5133], ["Si", 0.5001, 0.3323, 0.5108], ["Si", 0.6678, 0.6684, 0.5117], ["Si", 0.8321, 0.9993, 0.514], ["Si", 0.6689, 0.1688, 0.5132], ["Si", 0.8343, 0.501, 0.5127], ["Si", 0.0014, 0.8333, 0.5132], ["Si", 0.9999, 0.3333, 0.5133], ["C", 0.1667, 0.5, 0.4995], ["C", 0.3333, 0.8333, 0.4995], ["C", 0.1667, 1.0, 0.4995], ["C", 0.3333, 0.3333, 0.4995], ["C", 0.5, 0.6667, 0.4995], ["C", 0.5, 0.1667, 0.4995], ["C", 0.6667, 0.5, 0.4995], ["C", 0.8333, 0.8333, 0.4995], ["C", 0.6667, 1.0, 0.4995], ["C", 0.8333, 0.3333, 0.4995], ["C", 0.0, 0.6667, 0.4995], ["C", 0.0, 0.1667, 0.4995], ["Si", 0.1667, 0.5, 0.4605], ["Si", 0.3333, 0.8333, 0.4605], ["Si", 0.1667, 1.0, 0.4605], ["Si", 0.3333, 0.3333, 0.4605], ["Si", 0.5, 0.6667, 0.4605], ["Si", 0.5, 0.1667, 0.4605], ["Si", 0.6667, 0.5, 0.4605], ["Si", 0.8333, 0.8333, 0.4605], ["Si", 0.6667, 1.0, 0.4605], ["Si", 0.8333, 0.3333, 0.4605], ["Si", 0.0, 0.6667, 0.4605], ["Si", 0.0, 0.1667, 0.4605], ["C", 0.1667, 0.6667, 0.4475], ["C", 0.3333, 0.0, 0.4475], ["C", 0.1667, 0.1667, 0.4475], ["C", 0.3333, 0.5, 0.4475], ["C", 0.5, 0.8333, 0.4475], ["C", 0.5, 0.3333, 0.4475], ["C", 0.6667, 0.6667, 0.4475], ["C", 0.8333, 0.0, 0.4475], ["C", 0.6667, 0.1667, 0.4475], ["C", 0.8333, 0.5, 0.4475], ["C", 0.0, 0.8333, 0.4475], ["C", 0.0, 0.3333, 0.4475], ["Si", 0.1667, 0.6667, 0.4086], ["Si", 0.3333, 0.0, 0.4086], ["Si", 0.1667, 0.1667, 0.4086], ["Si", 0.3333, 0.5, 0.4086], ["Si", 0.5, 0.8333, 0.4086], ["Si", 0.5, 0.3333, 0.4086], ["Si", 0.6667, 0.6667, 0.4086], ["Si", 0.8333, 0.0, 0.4086], ["Si", 0.6667, 0.1667, 0.4086], ["Si", 0.8333, 0.5, 0.4086], ["Si", 0.0, 0.8333, 0.4086], ["Si", 0.0, 0.3333, 0.4086], ["C", 1.0, 0.5, 0.3958], ["C", 0.1667, 0.8333, 0.3958], ["C", 0.0, 0.0, 0.3958], ["C", 0.1667, 0.3333, 0.3958], ["C", 0.3333, 0.6667, 0.3958], ["C", 0.3333, 0.1667, 0.3958], ["C", 0.5, 0.5, 0.3958], ["C", 0.6667, 0.8333, 0.3958], ["C", 0.5, 1.0, 0.3958], ["C", 0.6667, 0.3333, 0.3958], ["C", 0.8333, 0.6667, 0.3958], ["C", 0.8333, 0.1667, 0.3958], ["Si", 1.0, 0.5, 0.3568], ["Si", 0.1667, 0.8333, 0.3568], ["Si", 0.0, 0.0, 0.3568], ["Si", 0.1667, 0.3333, 0.3568], ["Si", 0.3333, 0.6667, 0.3568], ["Si", 0.3333, 0.1667, 0.3568], ["Si", 0.5, 0.5, 0.3568], ["Si", 0.6667, 0.8333, 0.3568], ["Si", 0.5, 1.0, 0.3568], ["Si", 0.6667, 0.3333, 0.3568], ["Si", 0.8333, 0.6667, 0.3568], ["Si", 0.8333, 0.1667, 0.3568], ["C", 0.1667, 0.6667, 0.3438], ["C", 0.3333, 0.0, 0.3438], ["C", 0.1667, 0.1667, 0.3438], ["C", 0.3333, 0.5, 0.3438], ["C", 0.5, 0.8333, 0.3438], ["C", 0.5, 0.3333, 0.3438], ["C", 0.6667, 0.6667, 0.3438], ["C", 0.8333, 0.0, 0.3438], ["C", 0.6667, 0.1667, 0.3438], ["C", 0.8333, 0.5, 0.3438], ["C", 0.0, 0.8333, 0.3438], ["C", 0.0, 0.3333, 0.3438], ["H", 0.1667, 0.6667, 0.3218], ["H", 0.3333, 0.0, 0.3218], ["H", 0.1667, 0.1667, 0.3218], ["H", 0.3333, 0.5, 0.3218], ["H", 0.5, 0.8333, 0.3218], ["H", 0.5, 0.3333, 0.3218], ["H", 0.6667, 0.6667, 0.3218], ["H", 0.8333, 0.0, 0.3218], ["H", 0.6667, 0.1667, 0.3218], ["H", 0.8333, 0.5, 0.3218], ["H", 0.0, 0.8333, 0.3218], ["H", 0.0, 0.3333, 0.3218], ["Si", 0.0054, 0.5026, 0.9958], ["Si", 0.1674, 0.8375, 0.9988], ["Si", 0.005, 0.0056, 0.9999], ["Si", 0.1736, 0.3348, 0.9991], ["Si", 0.3378, 0.6625, 0.9985], ["Si", 0.3387, 0.1691, 0.9986], ["Si", 0.5068, 0.5008, 0.0014], ["Si", 0.6663, 0.8327, 0.0057], ["Si", 0.4971, 0.9958, 0.9993], ["Si", 0.6672, 0.3317, 0.9993], ["Si", 0.8357, 0.6801, 0.0007], ["Si", 0.8274, 0.1615, 0.9974], ["C", 0.1709, 0.6688, 0.011], ["C", 0.3342, 0.0008, 0.0125], ["C", 0.1715, 0.1687, 0.0127], ["C", 0.3376, 0.5, 0.0131], ["C", 0.4984, 0.8317, 0.0134], ["C", 0.5029, 0.3328, 0.0133], ["C", 0.6678, 0.6676, 0.0153], ["C", 0.8359, 0.0009, 0.0132], ["C", 0.6649, 0.1642, 0.0125], ["C", 0.8361, 0.5053, 0.0106], ["C", 0.0043, 0.8393, 0.0134], ["C", 0.0004, 0.3321, 0.0107], ["Si", 0.1671, 0.6666, 0.0506], ["Si", 0.3334, 0.0003, 0.0513], ["Si", 0.1677, 0.1671, 0.0515], ["Si", 0.3333, 0.4998, 0.0517], ["Si", 0.4991, 0.8329, 0.0523], ["Si", 0.5002, 0.3325, 0.0518], ["Si", 0.6669, 0.6665, 0.0532], ["Si", 0.8342, 0.0008, 0.0521], ["Si", 0.6664, 0.1665, 0.0513], ["Si", 0.8343, 0.5009, 0.0506], ["Si", 0.0013, 0.8345, 0.0519], ["Si", 0.9998, 0.3333, 0.0504], ["C", 0.1667, 0.5, 0.0647], ["C", 0.3333, 0.8333, 0.0647], ["C", 0.1667, 1.0, 0.0647], ["C", 0.3333, 0.3333, 0.0647], ["C", 0.5, 0.6667, 0.0647], ["C", 0.5, 0.1667, 0.0647], ["C", 0.6667, 0.5, 0.0647], ["C", 0.8333, 0.8333, 0.0647], ["C", 0.6667, 1.0, 0.0647], ["C", 0.8333, 0.3333, 0.0647], ["C", 0.0, 0.6667, 0.0647], ["C", 0.0, 0.1667, 0.0647], ["Si", 0.1667, 0.5, 0.1037], ["Si", 0.3333, 0.8333, 0.1037], ["Si", 0.1667, 1.0, 0.1037], ["Si", 0.3333, 0.3333, 0.1037], ["Si", 0.5, 0.6667, 0.1037], ["Si", 0.5, 0.1667, 0.1037], ["Si", 0.6667, 0.5, 0.1037], ["Si", 0.8333, 0.8333, 0.1037], ["Si", 0.6667, 1.0, 0.1037], ["Si", 0.8333, 0.3333, 0.1037], ["Si", 0.0, 0.6667, 0.1037], ["Si", 0.0, 0.1667, 0.1037], ["C", 0.1667, 0.6667, 0.1166], ["C", 0.3333, 0.0, 0.1166], ["C", 0.1667, 0.1667, 0.1166], ["C", 0.3333, 0.5, 0.1166], ["C", 0.5, 0.8333, 0.1166], ["C", 0.5, 0.3333, 0.1166], ["C", 0.6667, 0.6667, 0.1166], ["C", 0.8333, 0.0, 0.1166], ["C", 0.6667, 0.1667, 0.1166], ["C", 0.8333, 0.5, 0.1166], ["C", 0.0, 0.8333, 0.1166], ["C", 0.0, 0.3333, 0.1166], ["Si", 0.1667, 0.6667, 0.1555], ["Si", 0.3333, 0.0, 0.1555], ["Si", 0.1667, 0.1667, 0.1555], ["Si", 0.3333, 0.5, 0.1555], ["Si", 0.5, 0.8333, 0.1555], ["Si", 0.5, 0.3333, 0.1555], ["Si", 0.6667, 0.6667, 0.1555], ["Si", 0.8333, 0.0, 0.1555], ["Si", 0.6667, 0.1667, 0.1555], ["Si", 0.8333, 0.5, 0.1555], ["Si", 0.0, 0.8333, 0.1555], ["Si", 0.0, 0.3333, 0.1555], ["C", 1.0, 0.5, 0.1683], ["C", 0.1667, 0.8333, 0.1683], ["C", 0.0, 0.0, 0.1683], ["C", 0.1667, 0.3333, 0.1683], ["C", 0.3333, 0.6667, 0.1683], ["C", 0.3333, 0.1667, 0.1683], ["C", 0.5, 0.5, 0.1683], ["C", 0.6667, 0.8333, 0.1683], ["C", 0.5, 1.0, 0.1683], ["C", 0.6667, 0.3333, 0.1683], ["C", 0.8333, 0.6667, 0.1683], ["C", 0.8333, 0.1667, 0.1683], ["Si", 1.0, 0.5, 0.2073], ["Si", 0.1667, 0.8333, 0.2073], ["Si", 0.0, 0.0, 0.2073], ["Si", 0.1667, 0.3333, 0.2073], ["Si", 0.3333, 0.6667, 0.2073], ["Si", 0.3333, 0.1667, 0.2073], ["Si", 0.5, 0.5, 0.2073], ["Si", 0.6667, 0.8333, 0.2073], ["Si", 0.5, 1.0, 0.2073], ["Si", 0.6667, 0.3333, 0.2073], ["Si", 0.8333, 0.6667, 0.2073], ["Si", 0.8333, 0.1667, 0.2073], ["C", 0.1667, 0.6667, 0.2203], ["C", 0.3333, 0.0, 0.2203], ["C", 0.1667, 0.1667, 0.2203], ["C", 0.3333, 0.5, 0.2203], ["C", 0.5, 0.8333, 0.2203], ["C", 0.5, 0.3333, 0.2203], ["C", 0.6667, 0.6667, 0.2203], ["C", 0.8333, 0.0, 0.2203], ["C", 0.6667, 0.1667, 0.2203], ["C", 0.8333, 0.5, 0.2203], ["C", 0.0, 0.8333, 0.2203], ["C", 0.0, 0.3333, 0.2203], ["H", 0.1667, 0.6667, 0.2423], ["H", 0.3333, 0.0, 0.2423], ["H", 0.1667, 0.1667, 0.2423], ["H", 0.3333, 0.5, 0.2423], ["H", 0.5, 0.8333, 0.2423], ["H", 0.5, 0.3333, 0.2423], ["H", 0.6667, 0.6667, 0.2423], ["H", 0.8333, 0.0, 0.2423], ["H", 0.6667, 0.1667, 0.2423], ["H", 0.8333, 0.5, 0.2423], ["H", 0.0, 0.8333, 0.2423], ["H", 0.0, 0.3333, 0.2423], ["O", 0.122, 0.3889, 0.7004], ["Nd", 0.8255, 0.961, 0.6245], ["O", 0.2681, 0.5946, 0.8907], ["N", 0.2841, 0.7071, 0.6685], ["O", 0.5694, 0.3855, 0.7802], ["N", 0.1674, 0.2464, 0.9036], ["Nd", 0.4877, 0.8201, 0.8788], ["Nd", 0.7354, 0.665, 0.8838], ["O", 0.6403, 0.607, 0.6645], ["N", 0.6747, 0.2705, 0.7205], ["Nd", 0.1704, 0.0522, 0.9329], ["Nd", 0.0649, 0.4587, 0.795], ["O", 0.8101, 0.7234, 0.7671], ["O", 0.0902, 0.386, 0.8418], ["O", 0.3578, 0.1927, 0.5962], ["N", 0.9844, 0.5046, 0.6016], ["O", 0.5597, 0.0063, 0.7724], ["Nd", 0.004, 0.3028, 0.9378], ["O", 0.7177, 0.9057, 0.8501], ["Nd", 0.2313, 0.1085, 0.6337], ["O", 0.5558, 0.1551, 0.839], ["O", 0.3738, 0.3745, 0.6511], ["Nd", 0.8386, 0.203, 0.6959], ["Nd", 0.4589, 0.5086, 0.7625], ["Nd", 0.4738, 0.1568, 0.7529], ["Nd", 0.3638, 0.7692, 0.761], ["O", 0.8293, 0.7162, 0.9681], ["Nd", 0.6571, 0.3981, 0.826], ["Nd", 0.3969, 0.5564, 0.6879], ["Nd", 0.2863, 0.4006, 0.8653], ["O", 0.0014, 0.6418, 0.9052], ["Nd", 0.1557, 0.2277, 0.7286], ["N", 0.813, 0.3417, 0.7954], ["N", 0.6174, 0.7861, 0.6024], ["N", 0.0123, 0.5086, 0.9607], ["O", 0.1941, 0.3393, 0.9657], ["N", 0.2024, 0.3633, 0.773], ["O", 0.8529, 0.6133, 0.8434], ["Nd", 0.2373, 0.7358, 0.9349], ["O", 0.6851, 0.0316, 0.6636], ["Nd", 0.4487, 0.9374, 0.6896], ["O", 0.9039, 0.4032, 0.6633], ["O", 0.1899, 0.3249, 0.5971], ["Nd", 0.5522, 0.5344, 0.6178], ["Nd", 0.4165, 0.4939, 0.9321], ["Nd", 0.8003, 0.481, 0.7538], ["Nd", 0.1218, 0.1531, 0.8005], ["N", 0.1982, 0.847, 0.603], ["O", 0.1601, 0.8491, 0.9652], ["O", 0.5521, 0.5476, 0.8457], ["Nd", 0.0703, 0.6008, 0.8642], ["N", 0.9047, 0.0354, 0.7193], ["Nd", 0.7601, 0.8969, 0.9435], ["O", 0.4811, 0.9699, 0.966], ["O", 0.3447, 0.1712, 0.9651], ["Nd", 0.7085, 0.2402, 0.6261], ["O", 0.2655, 0.8005, 0.8471], ["N", 0.4943, 0.7315, 0.7263], ["O", 0.3065, 0.6205, 0.5977], ["O", 0.5268, 0.0369, 0.5983], ["O", 0.0029, 0.0156, 0.9662], ["O", 0.2113, 0.0777, 0.7645], ["N", 0.4174, 0.3715, 0.7193], ["O", 0.6508, 0.3728, 0.5972], ["Nd", 0.0625, 0.8333, 0.749], ["O", 0.9244, 0.9105, 0.9065], ["O", 0.6649, 0.3236, 0.9657], ["O", 0.8144, 0.6757, 0.5982], ["Nd", 0.7006, 0.0941, 0.8111], ["N", 0.5827, 0.7302, 0.9107], ["Nd", 0.8366, 0.8122, 0.6889], ["Nd", 0.0721, 0.5784, 0.6965], ["O", 0.4383, 0.1152, 0.663], ["O", 0.8656, 0.0118, 0.7961], ["Nd", 0.7298, 0.8978, 0.7525], ["Nd", 0.8226, 0.5408, 0.9416], ["Nd", 0.7273, 0.7544, 0.8164], ["O", 0.3217, 0.9218, 0.7305], ["O", 0.7979, 0.1222, 0.9059], ["Nd", 0.5552, 0.3496, 0.6846], ["O", 0.5378, 0.5147, 0.9688], ["N", 0.3908, 0.9623, 0.9035], ["O", 0.354, 0.6567, 0.9651], ["O", 0.0262, 0.01, 0.5982], ["Nd", 0.9935, 0.7048, 0.6279], ["Nd", 0.5973, 0.1342, 0.9332], ["Nd", 0.9413, 0.0854, 0.8771], ["O", 0.2106, 0.1599, 0.8437], ["Nd", 0.3317, 0.0283, 0.86], ["O", 0.5428, 0.7297, 0.7888], ["Nd", 0.1008, 0.4203, 0.6263], ["Nd", 0.401, 0.8269, 0.6223], ["N", 0.8541, 0.179, 0.6034], ["O", 0.929, 0.6799, 0.7113], ["N", 0.0802, 0.6278, 0.7593], ["N", 0.9879, 0.9077, 0.6538], ["O", 0.6193, 0.4648, 0.9092], ["N", 0.805, 0.1339, 0.9629]]}, "structure_after_r2scan": {"lattice_angstrom": [[9.228, 5.328, 0.0], [-9.228, 5.328, 0.0], [0.0, 0.0, 48.576]], "sites_fractional": [["Si", 0.9951, 0.5005, 0.5665], ["Si", 0.1746, 0.8368, 0.5674], ["Si", 0.0036, 0.999, 0.5648], ["Si", 0.1683, 0.3259, 0.5642], ["Si", 0.3224, 0.6561, 0.5639], ["Si", 0.3341, 0.1675, 0.5637], ["Si", 0.4975, 0.4984, 0.5536], ["Si", 0.649, 0.8185, 0.568], ["Si", 0.5053, 0.0091, 0.5652], ["Si", 0.6663, 0.3426, 0.5649], ["Si", 0.8321, 0.6675, 0.5643], ["Si", 0.8402, 0.1684, 0.5678], ["C", 0.1629, 0.6655, 0.5519], ["C", 0.3366, 0.0023, 0.5517], ["C", 0.1665, 0.1631, 0.5503], ["C", 0.3302, 0.4966, 0.5499], ["C", 0.4929, 0.8311, 0.5531], ["C", 0.4993, 0.3326, 0.5496], ["C", 0.6653, 0.6665, 0.5507], ["C", 0.828, 0.9934, 0.5543], ["C", 0.6727, 0.1742, 0.553], ["C", 0.8318, 0.5023, 0.5513], ["C", 0.0025, 0.8322, 0.5524], ["C", 0.0028, 0.3341, 0.5526], ["Si", 0.1656, 0.6671, 0.5131], ["Si", 0.333, 0.9993, 0.5129], ["Si", 0.1656, 0.1651, 0.5122], ["Si", 0.3314, 0.4993, 0.5109], ["Si", 0.4987, 0.8338, 0.5133], ["Si", 0.5001, 0.3321, 0.5108], ["Si", 0.6678, 0.6681, 0.5113], ["Si", 0.8316, 0.9987, 0.514], ["Si", 0.6689, 0.1687, 0.5134], ["Si", 0.834, 0.5003, 0.5127], ["Si", 0.0014, 0.8328, 0.5132], ["Si", 0.9998, 0.3328, 0.5134], ["C", 0.1667, 0.5, 0.4995], ["C", 0.3333, 0.8333, 0.4995], ["C", 0.1667, 1.0, 0.4995], ["C", 0.3333, 0.3333, 0.4995], ["C", 0.5, 0.6667, 0.4995], ["C", 0.5, 0.1667, 0.4995], ["C", 0.6667, 0.5, 0.4995], ["C", 0.8333, 0.8333, 0.4995], ["C", 0.6667, 1.0, 0.4995], ["C", 0.8333, 0.3333, 0.4995], ["C", 0.0, 0.6667, 0.4995], ["C", 0.0, 0.1667, 0.4995], ["Si", 0.1667, 0.5, 0.4605], ["Si", 0.3333, 0.8333, 0.4605], ["Si", 0.1667, 1.0, 0.4605], ["Si", 0.3333, 0.3333, 0.4605], ["Si", 0.5, 0.6667, 0.4605], ["Si", 0.5, 0.1667, 0.4605], ["Si", 0.6667, 0.5, 0.4605], ["Si", 0.8333, 0.8333, 0.4605], ["Si", 0.6667, 1.0, 0.4605], ["Si", 0.8333, 0.3333, 0.4605], ["Si", 0.0, 0.6667, 0.4605], ["Si", 0.0, 0.1667, 0.4605], ["C", 0.1667, 0.6667, 0.4475], ["C", 0.3333, 0.0, 0.4475], ["C", 0.1667, 0.1667, 0.4475], ["C", 0.3333, 0.5, 0.4475], ["C", 0.5, 0.8333, 0.4475], ["C", 0.5, 0.3333, 0.4475], ["C", 0.6667, 0.6667, 0.4475], ["C", 0.8333, 0.0, 0.4475], ["C", 0.6667, 0.1667, 0.4475], ["C", 0.8333, 0.5, 0.4475], ["C", 0.0, 0.8333, 0.4475], ["C", 0.0, 0.3333, 0.4475], ["Si", 0.1667, 0.6667, 0.4086], ["Si", 0.3333, 0.0, 0.4086], ["Si", 0.1667, 0.1667, 0.4086], ["Si", 0.3333, 0.5, 0.4086], ["Si", 0.5, 0.8333, 0.4086], ["Si", 0.5, 0.3333, 0.4086], ["Si", 0.6667, 0.6667, 0.4086], ["Si", 0.8333, 0.0, 0.4086], ["Si", 0.6667, 0.1667, 0.4086], ["Si", 0.8333, 0.5, 0.4086], ["Si", 0.0, 0.8333, 0.4086], ["Si", 0.0, 0.3333, 0.4086], ["C", 1.0, 0.5, 0.3958], ["C", 0.1667, 0.8333, 0.3958], ["C", 0.0, 0.0, 0.3958], ["C", 0.1667, 0.3333, 0.3958], ["C", 0.3333, 0.6667, 0.3958], ["C", 0.3333, 0.1667, 0.3958], ["C", 0.5, 0.5, 0.3958], ["C", 0.6667, 0.8333, 0.3958], ["C", 0.5, 1.0, 0.3958], ["C", 0.6667, 0.3333, 0.3958], ["C", 0.8333, 0.6667, 0.3958], ["C", 0.8333, 0.1667, 0.3958], ["Si", 1.0, 0.5, 0.3568], ["Si", 0.1667, 0.8333, 0.3568], ["Si", 0.0, 0.0, 0.3568], ["Si", 0.1667, 0.3333, 0.3568], ["Si", 0.3333, 0.6667, 0.3568], ["Si", 0.3333, 0.1667, 0.3568], ["Si", 0.5, 0.5, 0.3568], ["Si", 0.6667, 0.8333, 0.3568], ["Si", 0.5, 1.0, 0.3568], ["Si", 0.6667, 0.3333, 0.3568], ["Si", 0.8333, 0.6667, 0.3568], ["Si", 0.8333, 0.1667, 0.3568], ["C", 0.1667, 0.6667, 0.3438], ["C", 0.3333, 0.0, 0.3438], ["C", 0.1667, 0.1667, 0.3438], ["C", 0.3333, 0.5, 0.3438], ["C", 0.5, 0.8333, 0.3438], ["C", 0.5, 0.3333, 0.3438], ["C", 0.6667, 0.6667, 0.3438], ["C", 0.8333, 0.0, 0.3438], ["C", 0.6667, 0.1667, 0.3438], ["C", 0.8333, 0.5, 0.3438], ["C", 0.0, 0.8333, 0.3438], ["C", 0.0, 0.3333, 0.3438], ["H", 0.1667, 0.6667, 0.3218], ["H", 0.3333, 0.0, 0.3218], ["H", 0.1667, 0.1667, 0.3218], ["H", 0.3333, 0.5, 0.3218], ["H", 0.5, 0.8333, 0.3218], ["H", 0.5, 0.3333, 0.3218], ["H", 0.6667, 0.6667, 0.3218], ["H", 0.8333, 0.0, 0.3218], ["H", 0.6667, 0.1667, 0.3218], ["H", 0.8333, 0.5, 0.3218], ["H", 0.0, 0.8333, 0.3218], ["H", 0.0, 0.3333, 0.3218], ["Si", 0.0022, 0.5006, 0.9953], ["Si", 0.1669, 0.837, 0.9985], ["Si", 0.0053, 0.0043, 0.9994], ["Si", 0.1722, 0.3343, 0.9989], ["Si", 0.3346, 0.661, 0.9979], ["Si", 0.3369, 0.1687, 0.9989], ["Si", 0.5045, 0.4994, 0.0012], ["Si", 0.6657, 0.8325, 0.0092], ["Si", 0.4958, 0.9959, 0.9998], ["Si", 0.6643, 0.3289, 0.9992], ["Si", 0.8353, 0.68, 0.0001], ["Si", 0.825, 0.1597, 0.9975], ["C", 0.1687, 0.6676, 0.0105], ["C", 0.3327, 0.0001, 0.0126], ["C", 0.1697, 0.1683, 0.0126], ["C", 0.3362, 0.4997, 0.0129], ["C", 0.4972, 0.8301, 0.013], ["C", 0.5016, 0.3322, 0.0132], ["C", 0.6671, 0.6672, 0.015], ["C", 0.8353, 0.9997, 0.0128], ["C", 0.6639, 0.1634, 0.0127], ["C", 0.8337, 0.504, 0.01], ["C", 0.0035, 0.838, 0.013], ["C", 0.999, 0.3313, 0.0104], ["Si", 0.1665, 0.6661, 0.0504], ["Si", 0.333, 0.0005, 0.0513], ["Si", 0.1676, 0.1668, 0.0513], ["Si", 0.3328, 0.4993, 0.0515], ["Si", 0.4982, 0.8323, 0.0526], ["Si", 0.4996, 0.3321, 0.0517], ["Si", 0.6667, 0.6659, 0.0534], ["Si", 0.8347, 0.0008, 0.0525], ["Si", 0.6662, 0.1667, 0.0514], ["Si", 0.8341, 0.5009, 0.0504], ["Si", 0.0016, 0.8344, 0.0516], ["Si", 0.9994, 0.3334, 0.0502], ["C", 0.1667, 0.5, 0.0647], ["C", 0.3333, 0.8333, 0.0647], ["C", 0.1667, 1.0, 0.0647], ["C", 0.3333, 0.3333, 0.0647], ["C", 0.5, 0.6667, 0.0647], ["C", 0.5, 0.1667, 0.0647], ["C", 0.6667, 0.5, 0.0647], ["C", 0.8333, 0.8333, 0.0647], ["C", 0.6667, 1.0, 0.0647], ["C", 0.8333, 0.3333, 0.0647], ["C", 0.0, 0.6667, 0.0647], ["C", 0.0, 0.1667, 0.0647], ["Si", 0.1667, 0.5, 0.1037], ["Si", 0.3333, 0.8333, 0.1037], ["Si", 0.1667, 1.0, 0.1037], ["Si", 0.3333, 0.3333, 0.1037], ["Si", 0.5, 0.6667, 0.1037], ["Si", 0.5, 0.1667, 0.1037], ["Si", 0.6667, 0.5, 0.1037], ["Si", 0.8333, 0.8333, 0.1037], ["Si", 0.6667, 1.0, 0.1037], ["Si", 0.8333, 0.3333, 0.1037], ["Si", 0.0, 0.6667, 0.1037], ["Si", 0.0, 0.1667, 0.1037], ["C", 0.1667, 0.6667, 0.1166], ["C", 0.3333, 0.0, 0.1166], ["C", 0.1667, 0.1667, 0.1166], ["C", 0.3333, 0.5, 0.1166], ["C", 0.5, 0.8333, 0.1166], ["C", 0.5, 0.3333, 0.1166], ["C", 0.6667, 0.6667, 0.1166], ["C", 0.8333, 0.0, 0.1166], ["C", 0.6667, 0.1667, 0.1166], ["C", 0.8333, 0.5, 0.1166], ["C", 0.0, 0.8333, 0.1166], ["C", 0.0, 0.3333, 0.1166], ["Si", 0.1667, 0.6667, 0.1555], ["Si", 0.3333, 0.0, 0.1555], ["Si", 0.1667, 0.1667, 0.1555], ["Si", 0.3333, 0.5, 0.1555], ["Si", 0.5, 0.8333, 0.1555], ["Si", 0.5, 0.3333, 0.1555], ["Si", 0.6667, 0.6667, 0.1555], ["Si", 0.8333, 0.0, 0.1555], ["Si", 0.6667, 0.1667, 0.1555], ["Si", 0.8333, 0.5, 0.1555], ["Si", 0.0, 0.8333, 0.1555], ["Si", 0.0, 0.3333, 0.1555], ["C", 1.0, 0.5, 0.1683], ["C", 0.1667, 0.8333, 0.1683], ["C", 0.0, 0.0, 0.1683], ["C", 0.1667, 0.3333, 0.1683], ["C", 0.3333, 0.6667, 0.1683], ["C", 0.3333, 0.1667, 0.1683], ["C", 0.5, 0.5, 0.1683], ["C", 0.6667, 0.8333, 0.1683], ["C", 0.5, 1.0, 0.1683], ["C", 0.6667, 0.3333, 0.1683], ["C", 0.8333, 0.6667, 0.1683], ["C", 0.8333, 0.1667, 0.1683], ["Si", 1.0, 0.5, 0.2073], ["Si", 0.1667, 0.8333, 0.2073], ["Si", 0.0, 0.0, 0.2073], ["Si", 0.1667, 0.3333, 0.2073], ["Si", 0.3333, 0.6667, 0.2073], ["Si", 0.3333, 0.1667, 0.2073], ["Si", 0.5, 0.5, 0.2073], ["Si", 0.6667, 0.8333, 0.2073], ["Si", 0.5, 1.0, 0.2073], ["Si", 0.6667, 0.3333, 0.2073], ["Si", 0.8333, 0.6667, 0.2073], ["Si", 0.8333, 0.1667, 0.2073], ["C", 0.1667, 0.6667, 0.2203], ["C", 0.3333, 0.0, 0.2203], ["C", 0.1667, 0.1667, 0.2203], ["C", 0.3333, 0.5, 0.2203], ["C", 0.5, 0.8333, 0.2203], ["C", 0.5, 0.3333, 0.2203], ["C", 0.6667, 0.6667, 0.2203], ["C", 0.8333, 0.0, 0.2203], ["C", 0.6667, 0.1667, 0.2203], ["C", 0.8333, 0.5, 0.2203], ["C", 0.0, 0.8333, 0.2203], ["C", 0.0, 0.3333, 0.2203], ["H", 0.1667, 0.6667, 0.2423], ["H", 0.3333, 0.0, 0.2423], ["H", 0.1667, 0.1667, 0.2423], ["H", 0.3333, 0.5, 0.2423], ["H", 0.5, 0.8333, 0.2423], ["H", 0.5, 0.3333, 0.2423], ["H", 0.6667, 0.6667, 0.2423], ["H", 0.8333, 0.0, 0.2423], ["H", 0.6667, 0.1667, 0.2423], ["H", 0.8333, 0.5, 0.2423], ["H", 0.0, 0.8333, 0.2423], ["H", 0.0, 0.3333, 0.2423], ["O", 0.1058, 0.3545, 0.7018], ["Nd", 0.8202, 0.9512, 0.6238], ["O", 0.2518, 0.6059, 0.8908], ["N", 0.2738, 0.6727, 0.6662], ["O", 0.562, 0.3605, 0.7764], ["N", 0.1533, 0.2466, 0.9029], ["Nd", 0.4784, 0.8202, 0.8818], ["Nd", 0.7121, 0.6444, 0.8856], ["O", 0.6258, 0.573, 0.6643], ["N", 0.6568, 0.2371, 0.7187], ["Nd", 0.1777, 0.0432, 0.9343], ["Nd", 0.0544, 0.4278, 0.7926], ["O", 0.8007, 0.6798, 0.7572], ["O", 0.0952, 0.4445, 0.8399], ["O", 0.3588, 0.1922, 0.5962], ["N", 0.978, 0.5011, 0.6014], ["O", 0.5205, 0.9766, 0.7741], ["Nd", 0.9974, 0.2918, 0.9389], ["O", 0.6712, 0.9049, 0.8471], ["Nd", 0.2215, 0.0917, 0.632], ["O", 0.5505, 0.1574, 0.8375], ["O", 0.3646, 0.3441, 0.6511], ["Nd", 0.8194, 0.1672, 0.6949], ["Nd", 0.4332, 0.4654, 0.7599], ["Nd", 0.4496, 0.1218, 0.7508], ["Nd", 0.357, 0.7439, 0.7586], ["O", 0.827, 0.7156, 0.9674], ["Nd", 0.666, 0.384, 0.8201], ["Nd", 0.3746, 0.5126, 0.6874], ["Nd", 0.26, 0.4077, 0.8638], ["O", 0.9652, 0.6183, 0.9048], ["Nd", 0.1286, 0.1866, 0.7286], ["N", 0.8038, 0.3172, 0.7938], ["N", 0.6101, 0.7727, 0.6027], ["N", 0.0057, 0.504, 0.9598], ["O", 0.1914, 0.3411, 0.9653], ["N", 0.1781, 0.3124, 0.7727], ["O", 0.8078, 0.613, 0.8407], ["Nd", 0.205, 0.7079, 0.9353], ["O", 0.6656, 0.0151, 0.6612], ["Nd", 0.4314, 0.9046, 0.6876], ["O", 0.9007, 0.3652, 0.6622], ["O", 0.1924, 0.3238, 0.597], ["Nd", 0.5542, 0.5171, 0.6187], ["Nd", 0.4108, 0.494, 0.9332], ["Nd", 0.7855, 0.443, 0.7515], ["Nd", 0.0902, 0.0999, 0.7981], ["N", 0.1967, 0.8464, 0.6029], ["O", 0.1597, 0.8485, 0.9646], ["O", 0.5103, 0.5576, 0.852], ["Nd", 0.0683, 0.6231, 0.8634], ["N", 0.8778, 0.9957, 0.7178], ["Nd", 0.7712, 0.9006, 0.9411], ["O", 0.478, 0.967, 0.9669], ["O", 0.3422, 0.1716, 0.9654], ["Nd", 0.7084, 0.2257, 0.6259], ["O", 0.2494, 0.8294, 0.8472], ["N", 0.4776, 0.6848, 0.7256], ["O", 0.2988, 0.6163, 0.597], ["O", 0.5257, 0.0279, 0.5989], ["O", 0.0046, 0.0144, 0.9656], ["O", 0.1873, 0.0327, 0.7626], ["N", 0.3866, 0.3251, 0.7177], ["O", 0.6496, 0.3655, 0.5983], ["Nd", 0.0567, 0.7936, 0.7449], ["O", 0.9196, 0.895, 0.9058], ["O", 0.6601, 0.315, 0.9655], ["O", 0.8104, 0.669, 0.5979], ["Nd", 0.6726, 0.0652, 0.8099], ["N", 0.576, 0.7282, 0.9121], ["Nd", 0.8273, 0.7805, 0.6877], ["Nd", 0.0634, 0.5426, 0.6931], ["O", 0.4026, 0.0733, 0.663], ["O", 0.8333, 0.9688, 0.7945], ["Nd", 0.7202, 0.8432, 0.7518], ["Nd", 0.805, 0.5297, 0.9428], ["Nd", 0.6723, 0.7296, 0.8212], ["O", 0.3139, 0.8934, 0.728], ["O", 0.7894, 0.0955, 0.9078], ["Nd", 0.5223, 0.3041, 0.6834], ["O", 0.5379, 0.5155, 0.9688], ["N", 0.3763, 0.9731, 0.9048], ["O", 0.3441, 0.6535, 0.9643], ["O", 0.0212, 0.0048, 0.5982], ["Nd", 0.9915, 0.7029, 0.626], ["Nd", 0.5934, 0.1232, 0.9349], ["Nd", 0.9468, 0.0738, 0.8789], ["O", 0.1669, 0.152, 0.843], ["Nd", 0.3345, 0.0495, 0.8618], ["O", 0.5124, 0.6805, 0.7866], ["Nd", 0.0928, 0.413, 0.6245], ["Nd", 0.3965, 0.8156, 0.6215], ["N", 0.8561, 0.1735, 0.6034], ["O", 0.9427, 0.6638, 0.7055], ["N", 0.0795, 0.5983, 0.7582], ["N", 0.9726, 0.8952, 0.6531], ["O", 0.6024, 0.454, 0.9119], ["N", 0.8003, 0.1259, 0.9632]]}, "definitions": "The barrier for holes is the channel's valence edge less the insulator's, and that for electrons is the insulator's conduction edge less the channel's. By our own rule, the glass's valence edge passes over one filled level for every 20 anions, which in oxides usually puts it 0.2 to 0.7 eV under the highest, and with nitrogen can put it further. Its conduction edge passes over up to as many empty levels that are spread over fewer than ten atoms.", "run_times": ["r²SCAN and HSE06 on the channel's crystal in our DFT code (8 atoms): 8 s on 16 vCPUs (Intel Xeon).", "melt, quench and vibrations of the glass with PET-MAD, 6 runs (92 atoms): 1,351 to 1,465 s each on 4 vCPUs (AMD EPYC).", "r²SCAN relaxation of the glass in our DFT code, 6 runs (92 atoms): 174 to 1,582 s each on 16 vCPUs (AMD EPYC, Intel Xeon).", "levels of the glass in our DFT code, once with HSE06 and twice with dielectric-dependent PBE0, 6 runs (92 atoms): 245 to 805 s each on 16 vCPUs (AMD EPYC, Intel Xeon).", "melt and quench of the insulator on the channel with PET-MAD, 10 runs (266 atoms): 757 to 1,638 s each on 16 vCPUs (AMD EPYC, Intel Xeon).", "r²SCAN relaxation of the stack in our DFT code, 10 runs (362 atoms): 244 to 1,199 s each on 16 vCPUs (AMD EPYC, Intel Xeon)."]}